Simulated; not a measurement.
{"formula": "Y4Ni2Ga5", "space_group": "P2/m", "property": "optical response and colour of a metal", "method": {"name": "r²SCAN", "program": "dft", "known_error": "In our tests on 21 metals, its reflectance near 633 nm missed the measured one by 4 percentage points in the median, but by 19 to 28 in copper, TiN and AuAl₂, and in an earlier test by 38 in VN."}, "notes": ["The spectrum is that of independent particles, without local fields or spin–orbit coupling. The free electrons' damping isn't calculated, but taken as 0.1 eV. The transitions between bands are smeared by 0.1 eV, and their lifetimes, which would smooth peaks and dips, are left out.", "A reflectance is a flat surface's at normal incidence, and the colour is that of its mirror reflection in daylight. They and ε are means over polarisations. The film is free-standing and has that mean ε, and the sunlight is AM1.5G. The sphere is far smaller than the wavelength, and a value for a range is a mean over photon energy.", "The lowest plasmon is taken as the first energy at which ε₁ rises through zero with an ε₂ under 2, or under 5 if that zero is sharp. The strongest peak of energy loss can lie far higher. Over 8 eV ε₁ often grazes zero, so the plasmon can be many eV wide, and another zero could have counted. Its energy hasn't been tested against measurement."], "structure": {"cell": {"a": 6.897, "b": 3.623, "c": 8.912, "beta": 93.99}, "sites": [["Y", "2m", 0.2541, 0, 0.5598], ["Y", "2m", 0.3252, 0, 0.1335], ["Ni", "2n", 0.4344, 0.5, 0.3653], ["Ga", "1b", 0, 0.5, 0], ["Ga", "2n", 0.0629, 0.5, 0.3047], ["Ga", "2n", 0.3124, 0.5, 0.8388]], "relaxed_in": "r²SCAN", "starting_structure": "a guess, made by putting other elements into a known structure and scaling its cell"}, "values": {"unscreened_plasma_energy_of_free_electrons_eV": 4.06, "least_unscreened_plasma_energy_over_polarisations_eV": 3.03, "polarisation_of_plasmon_and_onset": "in the direction in which the crystal conducts best", "lowest_plasmon_eV": 14.04, "interband_onset_eV": null, "reflectance_percent": {"450 nm": 49, "550 nm": 54, "633 nm": 60, "650 nm": 61}, "permittivity_at_633_nm": {"ε1": -6.2, "ε2": 15}, "interband_ε2": {"0.5 eV": 85, "0.75 eV": 52, "1 eV": 36, "1.25 eV": 28, "1.5 eV": 23, "2 eV": 14, "3 eV": 12, "5 eV": 7.2}, "plasmonic_quality_−ε1/ε2_at_633_nm": 0.41, "colour_CIELAB": {"L*": 79, "a*": 2, "b*": 6, "C*": 6}, "sunlight_absorbed_by_an_opaque_piece_percent": 37, "daylight_through_a_10_nm_film_percent": 30, "width_of_hyperbolic_range_eV": 0.0, "absorption_of_a_small_sphere_in_water_um2_per_um3": {"400 to 700 nm": 20, "700 to 1350 nm": 5.0}, "mean_interband_ε2_from_800_to_2500_nm": 40}, "ground_state": {"method": "r²SCAN", "program": "dft", "energy_above_hull_meV_per_atom": 167, "magnetic_order": "none"}, "notes_on_the_results": {"notes": ["The free electrons' plasma energy is 4.06 eV (5.4 along b, 3.3 at 30° from a and 3.0 at 34° from c). The plasmon is given for light polarised in the direction in which the crystal conducts best. With the transitions between bands, the lowest plasmon lies at 14.04 eV, where that polarisation's ε₁ rises through zero and ε₂, with the free electrons' part, is 0.39.", "For light polarised in the direction in which the crystal conducts best, the ε₂ of the transitions between bands is already over 1 at 0.3 eV, the lowest energy that is looked at, so no onset is given. A clear window, in which it stays under 1 just above the plasmon, is looked for only where the plasmon lies under 5 eV.", "At 633 nm, by axis, ε is −9.9 + 12i along b, −4.7 + 16i at 25° from c and −4.0 + 17i at 29° from a. Depending on the polarisation, the reflectance runs from 56 to 66%, a contrast of 10 points.", "The absorption of a small sphere of it in water has no strong, clear peak between 0.5 and 5 eV, but rises to 75 μm² per μm³ by 5 eV. The sphere's plasmon needs ε₁ near −3.5 and a small ε₂.", "From 2.95 eV to 3.16 eV, ε₁ is negative for one polarisation and positive for another, and that is the widest of several such stretches. But to count as hyperbolic it has to be larger in size than ε₂ in both, and no such range is 0.05 eV wide. Within that stretch it comes nearest at 3.04 eV, where ε is −1.5 + 8.8i along b and 0.47 + 13i at 46° from c."]}, "run_times": {"this_property": ["r²SCAN single point with independent-particle optics (11 atoms, 270 k-points, 135-point k-mesh for the optics, 170 bands, k·p interpolation between the k-points): 38 s on 16 vCPUs (Intel Xeon)."]}}